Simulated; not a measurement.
{"stack_from_the_bottom_up": "MoSi2(110) | 11 atomic planes of Ta-terminated rock-salt TaN(111) | MoSi2(110)", "subject": "The electrical resistance and the adhesion of a thin crystalline layer between two conductors, as at the floor of a via in a chip's wiring.", "series": ["Conductors on both sides of 11 atomic planes of Ta-terminated rock-salt TaN(111) (what changes is the conductor, and with it the match of the lattices)", "Films of Ta-terminated rock-salt TaN(111) between two crystals of MoSi2(110) (what changes is the film's thickness)"], "method": {"structure": "Plane-wave PAW r²SCAN in our DFT code, at 0 K, with a smooth cutoff centred on 510 eV and no spin–orbit coupling. The slab has 167 atoms and 55 Å², with vacuum beyond it and a dipole correction. Its crystals share one plane lattice, at which each bulk was relaxed along the normal. Each lead's outer planes keep that bulk's spacing, and the upper ones move as one block. The rest was relaxed with 16 k-points in the plane and 0.2 eV of Gaussian smearing, without spin.", "search": "The learned potentials PET-MAD-XS and PET-MAD proposed forms, in 855 relaxations and short anneals. Those varied each crystal's translation and twin, and the number of each lead's atoms at its face (by whole formula units), which come from or go to its bulk. The first, independent searches ended 0.00 and 0.03 J/m² over PET-MAD's lowest, and others went on from their forms, so a lower one may well exist. r²SCAN relaxed 3 forms, and the lowest that kept both leads' crystals whole is given, whose start PET-MAD had put 0.04 J/m² over its own. The faces, their terminations and orientation, and the repeat were chosen, and not searched. The interfaces were kept sharp, so mixing and reaction weren't tried. A separate search, which let N move, follows the structure.", "resistance": "Landauer transmission at zero bias between two semi-infinite perfect crystals, from plane-wave PAW DFT in our DFT code, in r²SCAN, PBEsol and LAK (the meta-GGA of Lebeda, Aschebrock and Kümmel), all on one structure. The junction's potential comes from a slab of 257 atoms, with about 15 Å or more of each crystal, k-points that span 38 Å or more, a Gaussian smearing of 0.1 eV and no search for lower electronic states. Each crystal's potential comes from a bulk run of its own. The plane waves fade out smoothly around 510 eV in r²SCAN, 480 eV in PBEsol and 570 eV in LAK. The conductance per area, G, is averaged over the electrons' energies at 300 K, with the atoms at rest, and is summed over 100 inequivalent k-points in r²SCAN, on a fixed mesh of 14×14. With G₁ and G₂ the perfect crystals' ballistic conductances, the specific resistance is 1/G − (1/G₁ + 1/G₂)/2, a formula that takes the arriving electrons' directions to be randomised. 1 fΩ m² is 10⁻¹⁵ Ω m².", "adhesion": "The work of adhesion parts two materials. A bare lead is left with a perfect, pure face, for which any atoms come from or go to its bulk, and a film stays on its other side. The stack has the same layers from both ends, so only its upper side was parted. Each half keeps the stack's plane lattice, and was shaken and relaxed by r²SCAN, with no search for reconstructions. The energies are single points with 28 k-points and 0.15 eV of smearing, extrapolated to none, each with a search for lower electronic states, which tries other magnetic orders in r²SCAN only. PBEsol and RPBE use r²SCAN's structures, scaled evenly to their own mean volume of the two leads."}, "checks_and_errors": {"resistance": "This method missed its lab check. On sharp joins of 27 pairs of elemental metals, the main method differed from the resistances measured in cold, mostly sputtered multilayers by a factor of 1.8 on average, with 16 too high, and several off by over threefold. A magnet counted by a quarter of the sum of its two spins' resistances. Without the 4 pairs that mix most in those samples the mean factor was 1.6. Where two pairs' measurements differ by over 75%, it ordered them rightly 83% of the time. Through a layer of h-BN it was many orders of magnitude under the one measurement, whose transferred sheet may not have been in clean contact. We found no usable measurement for a conducting liner, a residue or a compound's join. As a second code, SIESTA with TBtrans repeated 88 of our smaller junctions in PBEsol, on the same structures and by the same formula. Of those, 53 had a liner or residue, and 81 were drawn at random. It gave no result on 2 more. It hadn't finished 2 more. Our DFT code's whole resistance differed from SIESTA's by a median 1.9%, and by at most 17%.", "adhesion": "Works of adhesion missed our lab check, on 12 similar pairs, nearly all with Cu. Clean cells at 0 K differed from the measurements, most of which were made hot, by 99% of their size on average (10 too high).", "our_tests_of_these_stacks": "In 12 stacks, longer leads with refined k-points moved the resistance by under 4%, but by 9% through graphene. In eight, denser k-points moved the work by under 1%. Relaxing 4 Å more of each lead moved the work by up to 3%, and the resistance by up to 4% in six joins and by 5, 9 and 21% through three crystalline films. In 11 such stacks drawn at random, a search of twice the effort from another seed found a form over 0.01 J/m² lower once, by 0.08 J/m². The match matters more: Mo(001) | TiN(001) | Mo(001) had about three times the resistance and twice the adhesion with Mo[100] along TiN[110], atom for atom, as with their cube axes aligned, at 8:9 cells. ", "limits": "The film has no vacancies or grain boundaries, and its atoms are at rest, so it lacks a real film's own resistivity, and its resistance needn't rise with its thickness. A real liner is often amorphous, off its formula or oxidised. A small repeat has no widely spaced misfit dislocations, and fixes the crystals' orientation and strain. The given work keeps TaN's Ta face ideal, both in the stack and bare, though the bare face is only a local minimum. "}, "layers_in_r²SCAN": {"lower MoSi2": {"crystal": "C11b", "surface_cells": 3, "principal_strains_in_the_plane_percent": [1.7, 1.6], "strain_along_the_normal_percent": -0.5}, "TaN": {"crystal": "rock salt", "surface_cells": 7, "principal_strains_in_the_plane_percent": [-3.1, -3.3], "height_from_its_lowest_atom_to_its_highest_A": 13.66, "mean_and_largest_distance_of_an_atom_from_its_crystal's_site_A": [0.19, 0.32], "least_angle_between_its_closest_rows_of_metal_or_Si_atoms_and_those_of_the_crystal_below_deg": 19}, "upper MoSi2": {"crystal": "C11b", "surface_cells": 3, "principal_strains_in_the_plane_percent": [1.7, 1.6], "strain_along_the_normal_percent": -0.5, "least_angle_between_its_closest_rows_of_metal_or_Si_atoms_and_those_of_the_crystal_below_deg": 19}, "atoms_added_to_the_lower_and_the_upper_lead's_perfect_face": [0, 0]}, "resistance": {"by_method": {"r²SCAN": {"specific_resistance_fOhm_m2": 13.7, "conductance_per_fOhm_m2": 0.04493, "perfect_crystal's_ballistic_conductance_per_fOhm_m2": 0.117, "percent_of_channels_reflected": 61.7, "change_in_the_resistance_on_every_other_k_point_percent": -2.8}, "PBEsol": {"specific_resistance_fOhm_m2": 12.7, "conductance_per_fOhm_m2": 0.0482, "perfect_crystal's_ballistic_conductance_per_fOhm_m2": 0.124, "percent_of_channels_reflected": 61.1, "change_in_the_resistance_on_every_other_k_point_percent": -5.6}, "LAK": {"specific_resistance_fOhm_m2": 15.7, "conductance_per_fOhm_m2": 0.04002, "perfect_crystal's_ballistic_conductance_per_fOhm_m2": 0.107, "percent_of_channels_reflected": 62.7, "change_in_the_resistance_on_every_other_k_point_percent": 4.2}}, "range_across_methods_as_percent_of_their_mean": 21.3, "what_it_adds_to_a_via_of_10_by_10_nm_in_r²SCAN_ohm": 137}, "adhesion": {"TaN | upper MoSi2": {"work_of_adhesion_J_m2": {"r²SCAN": 4.73, "PBEsol": 4.93, "RPBE": 4.13}, "work_functions_of_the_parted_faces_in_r²SCAN_eV": {"lower half": 5.1, "upper half": 4.15}}}, "with_copper_for_comparison": {"Cu(111) | 11 atomic planes of Ta-terminated rock-salt TaN(111) | Cu(111)": {"specific_resistance_fOhm_m2": {"r²SCAN": 3.07, "PBEsol": 2.88, "LAK": 3.14}, "work_of_adhesion_J_m2": {"r²SCAN": 4.03, "PBEsol": 4.28, "RPBE": 3.31}, "notes": ["These values are for the TaN's ideal Ta face. The lowest form that we found with N moved out from beneath such a face (3 N at the lower face and 3 N at the upper face, where each plane has 9 sites) is 0.44 J/m² lower in r²SCAN (6% of the two interfaces' summed works). Single points by PBEsol put it 0.01 higher. Its resistance in fΩ m² is 3.6 in r²SCAN, 3.09 in PBEsol and 3.86 in LAK. Parting that form where it has such N takes 2.41 J/m² in r²SCAN, counted to bare TaN that keeps the moved N, and not to the ideal bare face, which mostly lies higher."]}}, "bonds_and_charges_in_r²SCAN": {"lower MoSi2 | TaN": {"spacing_of_the_two_first_layers_A": 2.33, "their_ranges_of_heights_A": [0.46, 0.23], "pairs_of_the_two_materials": {"Si-N": {"shortest_A": 3.66}, "Si-Ta": {"shortest_A": 2.48, "within_3.07_A": {"per_nm2": 23.7, "mean_A": 2.76}}, "Mo-N": {"shortest_A": 3.73}, "Mo-Ta": {"shortest_A": 2.66, "within_3.48_A": {"per_nm2": 20.0, "mean_A": 3.15}}}, "atoms_at_the_interface": {"lower MoSi2": {"Si": {"atoms": 6, "mean_bader_charge_e": -0.34}, "Mo": {"atoms": 3, "mean_bader_charge_e": 0.01}}, "TaN": {"Ta": {"atoms": 7, "mean_bader_charge_e": 1.16}}}}, "TaN | upper MoSi2": {"spacing_of_the_two_first_layers_A": 2.33, "their_ranges_of_heights_A": [0.27, 0.47], "pairs_of_the_two_materials": {"N-Si": {"shortest_A": 3.67}, "N-Mo": {"shortest_A": 3.76}, "Ta-Si": {"shortest_A": 2.48, "within_3.07_A": {"per_nm2": 23.7, "mean_A": 2.76}}, "Ta-Mo": {"shortest_A": 2.65, "within_3.48_A": {"per_nm2": 16.4, "mean_A": 3.05}}}, "atoms_at_the_interface": {"TaN": {"Ta": {"atoms": 7, "mean_bader_charge_e": 1.17}}, "upper MoSi2": {"Mo": {"atoms": 3, "mean_bader_charge_e": 0.01}, "Si": {"atoms": 6, "mean_bader_charge_e": -0.35}}}}, "the leads' deeper relaxed planes": {"lower MoSi2": {"Si": {"atoms": 12, "mean_bader_charge_e": -0.1}, "Mo": {"atoms": 6, "mean_bader_charge_e": 0.2}}, "upper MoSi2": {"Mo": {"atoms": 6, "mean_bader_charge_e": 0.2}, "Si": {"atoms": 12, "mean_bader_charge_e": -0.1}}}, "net_bader_charge_e_per_nm2": {"lower MoSi2": -3.6, "TaN": 7.3, "upper MoSi2": -3.7}}, "notes": ["These values are for the TaN's ideal Ta face. The lowest form that we found with N moved out from beneath such a face (1 N at the lower face and 1 N at the upper face, where each plane has 7 sites) is 0.02 J/m² higher in r²SCAN (0.2% of the two interfaces' summed works). Single points by PBEsol and RPBE put it lower.", "In r²SCAN, PBEsol and LAK: a crystal has few channels. "], "structure": {"about": "The relaxed slab. Its first 18 atoms and its next 18 are perfect crystal, which the lower and the upper lead continue.", "cell_A": [[7.9539, 0.0, 0.0], [-3.977, 6.9025, 0.0], [0.0, 0.0, 50.0]], "atoms_A": [["Si", -1.305, 2.301, 8.752], ["Si", 2.672, 0.0, 8.752], ["Si", 2.672, 4.602, 8.752], ["Si", 5.282, 4.602, 8.752], ["Si", 1.305, 2.301, 8.752], ["Si", 5.282, 0.0, 8.752], ["Mo", 3.977, 2.301, 8.752], ["Mo", 0.0, 0.0, 8.752], ["Mo", 0.0, 4.602, 8.752], ["Si", -1.305, 4.602, 6.5], ["Si", 2.672, 2.301, 6.5], ["Si", 6.649, 0.0, 6.5], ["Si", 1.305, 0.0, 6.5], ["Si", 1.305, 4.602, 6.5], ["Si", 5.282, 2.301, 6.5], ["Mo", 3.977, 4.602, 6.5], ["Mo", 0.0, 2.301, 6.5], ["Mo", 3.977, 0.0, 6.5], ["Mo", 3.586, 5.533, 40.287], ["Mo", 3.586, 0.931, 40.287], ["Mo", -0.391, 3.232, 40.287], ["Si", 2.281, 3.232, 40.287], ["Si", -1.696, 5.533, 40.287], ["Si", 6.258, 0.931, 40.287], ["Si", 0.914, 5.533, 40.287], ["Si", 0.914, 0.931, 40.287], ["Si", 4.891, 3.232, 40.287], ["Mo", -0.391, 0.931, 42.538], ["Mo", 3.586, 3.232, 42.538], ["Mo", -0.391, 5.533, 42.538], ["Si", 2.281, 5.533, 42.538], ["Si", 2.281, 0.931, 42.538], ["Si", -1.696, 3.232, 42.538], ["Si", 4.891, 0.931, 42.538], ["Si", 0.914, 3.232, 42.538], ["Si", -3.063, 5.533, 42.538], ["Si", 2.573, 2.315, 15.532], ["Si", 2.717, 6.757, 15.547], ["Si", -1.272, 4.753, 15.561], ["Si", 1.303, 4.606, 15.677], ["Si", 5.273, 2.314, 15.603], ["Si", 1.36, 0.027, 15.218], ["Mo", -0.037, 2.253, 15.484], ["Mo", 3.96, 0.071, 15.461], ["Mo", 4.022, 4.566, 15.468], ["Si", 2.657, 4.583, 13.283], ["Si", -1.327, 2.304, 13.282], ["Si", 2.703, 0.013, 13.183], ["Si", 5.301, -0.001, 13.28], ["Si", -2.65, 4.596, 13.256], ["Si", 1.298, 2.312, 13.258], ["Mo", 0.002, 4.603, 13.276], ["Mo", 3.984, 2.311, 13.248], ["Mo", 3.952, 6.889, 13.224], ["Si", 6.636, 0.001, 10.986], ["Si", -1.302, 4.596, 11.013], ["Si", 2.672, 2.307, 11.007], ["Si", 5.286, 2.307, 11.014], ["Si", 1.302, -0.003, 10.988], ["Si", 1.307, 4.599, 11.012], ["Mo", 3.984, -0.002, 10.993], ["Mo", 3.976, 4.605, 10.998], ["Mo", -0.002, 2.299, 10.999], ["Ta", -2.663, 6.846, 17.694], ["Ta", 6.352, 1.008, 17.8], ["Ta", 3.617, 2.097, 17.858], ["Ta", 0.823, 3.014, 17.887], ["Ta", -2.081, 3.927, 17.837], ["Ta", 2.999, 5.011, 17.919], ["Ta", 0.164, 5.869, 17.889], ["N", 1.849, 1.562, 19.044], ["N", -0.914, 2.614, 19.095], ["N", 4.182, 3.712, 19.302], ["N", 1.36, 4.682, 19.345], ["N", -1.507, 5.617, 19.264], ["N", 3.608, 6.686, 19.151], ["N", 4.661, 0.644, 19.139], ["Ta", 3.01, 0.525, 20.548], ["Ta", 0.221, 1.413, 20.57], ["Ta", 5.382, 2.215, 20.53], ["Ta", 2.432, 3.175, 20.525], ["Ta", -0.337, 4.143, 20.532], ["Ta", 4.72, 5.466, 20.538], ["Ta", 1.92, 6.457, 20.592], ["N", 3.764, 2.158, 21.946], ["N", 0.819, 3.086, 22.002], ["N", -2.116, 4.026, 21.743], ["N", 3.007, 4.924, 21.704], ["N", 0.135, 5.911, 21.648], ["N", 1.358, 0.034, 21.925], ["N", 6.581, 1.172, 22.065], ["Ta", 4.795, 0.615, 23.09], ["Ta", 2.0, 1.686, 23.052], ["Ta", -0.918, 2.922, 23.287], ["Ta", 4.239, 3.891, 23.221], ["Ta", 1.374, 4.874, 23.176], ["Ta", -1.407, 5.584, 23.212], ["Ta", 3.618, 6.531, 23.212], ["N", 5.273, 2.336, 24.338], ["N", 2.451, 3.36, 24.373], ["N", -0.195, 4.534, 24.718], ["N", -3.028, 5.539, 24.672], ["N", 1.996, 6.449, 24.664], ["N", 3.095, 0.482, 24.481], ["N", 0.255, 1.416, 24.368], ["Ta", 6.549, 1.341, 25.835], ["Ta", 3.692, 2.212, 25.85], ["Ta", 0.832, 2.998, 25.865], ["Ta", -1.997, 3.985, 25.817], ["Ta", 3.172, 4.936, 25.757], ["Ta", 0.252, 6.294, 25.981], ["Ta", 1.434, 0.356, 25.925], ["N", -0.801, 2.925, 27.362], ["N", 4.347, 3.832, 27.291], ["N", 1.416, 4.801, 26.995], ["N", -1.507, 5.703, 27.061], ["N", 3.616, 6.715, 26.961], ["N", 4.941, 1.002, 27.303], ["N", 2.098, 1.983, 27.376], ["Ta", 0.343, 1.402, 28.429], ["Ta", 5.472, 2.562, 28.682], ["Ta", 2.554, 3.736, 28.509], ["Ta", -0.167, 4.713, 28.486], ["Ta", -3.129, 5.647, 28.473], ["Ta", 2.051, 6.394, 28.501], ["Ta", 3.186, 0.461, 28.466], ["N", 0.892, 3.204, 29.734], ["N", -1.879, 4.289, 29.76], ["N", 3.213, 5.158, 29.956], ["N", 0.412, 6.295, 29.966], ["N", 1.491, 0.368, 29.876], ["N", 6.573, 1.223, 29.851], ["N", 3.702, 2.211, 29.816], ["Ta", 2.033, 2.0, 31.24], ["Ta", -0.742, 2.948, 31.178], ["Ta", 4.423, 3.851, 31.152], ["Ta", 1.461, 4.837, 31.234], ["Ta", -1.381, 5.924, 31.088], ["Ta", 3.718, 6.831, 31.153], ["Ta", 4.891, 0.967, 31.354], ["Mo", -0.332, 5.505, 33.564], ["Mo", -0.421, 0.998, 33.581], ["Mo", 3.551, 3.17, 33.556], ["Si", -1.793, 3.254, 33.503], ["Si", 2.327, 5.689, 33.476], ["Si", 2.332, 0.776, 33.467], ["Si", -3.064, 5.531, 33.357], ["Si", 4.94, 0.94, 33.83], ["Si", 0.89, 3.226, 33.443], ["Mo", 3.561, 0.921, 35.819], ["Mo", -0.381, 3.245, 35.777], ["Mo", 3.586, 5.527, 35.756], ["Si", -1.708, 5.519, 35.76], ["Si", 6.289, 0.948, 35.857], ["Si", 2.262, 3.233, 35.768], ["Si", 0.938, 0.923, 35.755], ["Si", 4.886, 3.243, 35.779], ["Si", 0.933, 5.526, 35.785], ["Mo", 3.585, 3.233, 38.04], ["Mo", -0.391, 5.535, 38.038], ["Mo", -0.383, 0.929, 38.041], ["Si", 2.268, 0.932, 38.056], ["Si", -1.696, 3.237, 38.031], ["Si", 2.285, 5.527, 38.029], ["Si", 0.918, 3.238, 38.026], ["Si", -3.06, 5.53, 38.029], ["Si", 4.888, 0.929, 38.049]]}, "forms_with_N_moved_into_an_interface": {"method": "A separate search moved N from the plane just beneath either Ta face into the interface, and left vacancies. An N counts as moved if it ends beyond the outer Ta plane's mean height. In 495 relaxations, the learned potentials PET-MAD-XS and PET-MAD varied how many moved, their places and the crystals' translation. r²SCAN relaxed their lowest form for 3 counts of moved N. The share between the two faces is the potentials' choice, and an energy covers both. N wasn't taken from deeper planes or dissolved in a neighbour, so a lower form may well exist, and no barrier was calculated. The single points, transmissions and partings are made as for the given form, and the last two only where this one is lower.", "r²SCAN_energy_over_the_lowest_ideal_form_on_the_relaxations'_k_points_J_m2": {"1 N at the lower face and 0 at the upper": 0.08, "1 N at the lower face and 1 at the upper": 0.01, "2 N at the lower face and 1 at the upper": 0.16}, "the_lowest": {"form": "At lower MoSi2 | TaN, 1 N, for a plane's 7, lies 1.0 Å beyond the mean height of the TaN's outer Ta plane, and 1.9 Å from the nearest atom (Si) of the other material. At TaN | upper MoSi2, 1 N, for a plane's 7, lies 1.0 Å beyond the mean height of the TaN's outer Ta plane, and 1.9 Å from the nearest atom (Si) of the other material.", "single_point_energy_over_the_given_form_J_m2": {"r²SCAN": 0.02, "PBEsol": -0.04, "RPBE": -0.05}}}, "run_times": ["r²SCAN relaxation of a bulk crystal, in our DFT code (3 atoms): 16 s on 16 vCPUs (AMD EPYC).", "r²SCAN relaxation of a bulk crystal, in our DFT code (2 atoms): 6 s on 8 vCPUs (AMD EPYC).", "r²SCAN relaxation of the bulk crystals on their common plane lattice, in our DFT code (2 atoms): 120 s on 16 vCPUs (AMD EPYC).", "search for the stack's forms with the learned potentials PET-MAD-XS and PET-MAD, 4 runs (167 atoms): 1,134 to 1,481 s each on 16 vCPUs (AMD EPYC).", "r²SCAN relaxation of the stack, in our DFT code, 3 runs (167 atoms): 2,141 to 3,960 s each on 32 vCPUs (AMD EPYC 9755, Intel Xeon).", "r²SCAN single point, in our DFT code, 3 runs (122 to 167 atoms): 97 to 130 s each on one H100.", "r²SCAN relaxation of one of the parted halves, in our DFT code (122 atoms): 31 s on one H100.", "PBEsol relaxation of a bulk crystal, in our DFT code (3 atoms): 18 s on 16 vCPUs (AMD EPYC).", "PBEsol single point, in our DFT code, 3 runs (122 to 167 atoms): 45 to 72 s each on one H100.", "RPBE relaxation of a bulk crystal, in our DFT code (3 atoms): 26 s on 16 vCPUs (AMD EPYC).", "RPBE single point, in our DFT code, 3 runs (122 to 167 atoms): 45 to 61 s each on one H100.", "r²SCAN relaxation of one of the parted halves, in our DFT code (45 atoms): 64 s on 16 vCPUs (AMD EPYC).", "r²SCAN single point, in our DFT code (45 atoms): 485 s on 16 vCPUs (AMD EPYC).", "PBEsol single point, in our DFT code (45 atoms): 216 s on 16 vCPUs (AMD EPYC).", "RPBE single point, in our DFT code (45 atoms): 295 s on 16 vCPUs (Intel Xeon).", "r²SCAN transmission in our DFT code (257 atoms): 122 s on one H100.", "PBEsol transmission in our DFT code (257 atoms): 110 s on one H100.", "LAK transmission in our DFT code (257 atoms): 136 s on one H100.", "search for forms with N moved into an interface with the learned potentials PET-MAD-XS and PET-MAD (167 atoms): 1,392 s on 16 vCPUs (Intel Xeon).", "r²SCAN relaxation of the stack, in our DFT code, 3 runs (167 atoms): 63 to 87 s each on one H100."]}